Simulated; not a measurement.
{"formula": "CsMn2PdBr8", "space_group": "P-1", "property": "band gap", "method": {"name": "HSE06, without phonons or spin–orbit coupling", "program": "dft", "known_error": "In our tests on 44 magnetic insulators of 3d metals, HSE06 missed the measured gap, mostly an edge of absorption, by 0.7 eV on average, and was usually too wide."}, "notes": ["Whether the gap is direct is judged in the zone of the magnetic cell, which is twice as large as the crystal's primitive cell and folds its bands.", "HSE06 can hold up moments and open a false gap in a compound that is really a metal, as many with one d electron or a mixed valence are.", "The remaining notes are on the crystal's structure and ground state.", "r²SCAN+U+rVV10 can choose the wrong magnetic order, or give one to a crystal that really has none."], "caution": "The crystal's structure or ground state is in some doubt; see the notes after the results.", "structure": {"cell": {"a": 6.575, "b": 6.605, "c": 9.346, "alpha": 91.77, "beta": 91.41, "gamma": 117.66}, "sites": [["Cs", "1a", 0, 0, 0], ["Mn", "2i", 0.3437, 0.668, 0.2718], ["Pd", "1b", 0, 0, 0.5], ["Br", "2i", 0.029, 0.3222, 0.6636], ["Br", "2i", 0.291, 0.9606, 0.6552], ["Br", "2i", 0.3332, 0.3007, 0.3372], ["Br", "2i", 0.3339, 0.6716, 0.0105]], "relaxed_in": "r²SCAN+U+rVV10 (U = 1.7 eV on Mn)", "starting_structure": "a calculated one from the Alexandria database"}, "values": {"band_gap_eV": 1.29, "gap_type": "indirect, but nearly direct", "least_direct_gap_eV": 1.3, "sizes_of_the_largest_moments_within_atomic_spheres_μB": {"Mn": 4.36, "Pd": 0.5, "Br": 0.11}}, "ground_state": {"method": "r²SCAN+U+rVV10", "program": "dft", "energy_above_hull_meV_per_atom": 88, "band_gap_eV": 0.53, "magnetic_order": "antiferromagnetic", "kind_of_order_is_decided_in_this_method": false}, "notes_on_the_results": {"notes": ["The remaining notes are on the crystal's structure and ground state.", "The crystal's relaxation began in space group P-3 with 12 atoms in the primitive cell, and didn't keep that symmetry.", "The magnetic order is undecided, since the lowest states are too close to rank with confidence.", "Against the structure on which the magnetic orders were first compared, the lowest one's relaxation strains the crystal by up to 4.3% and shifts atoms by up to 0.07 Å."]}, "run_times": {"this_property": ["HSE06 single point with band energies (24 atoms, 12 k-points, bands at 6 k-points, spin-polarised): 49 s on 32 vCPUs (AMD EPYC)."]}}